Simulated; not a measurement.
{"material": "amorphous Ti₀.₆Ga₀.₄O₁.₈ on GaN", "family": "amorphous insulators on GaN and silicon carbide", "design": {"channel": "GaN", "host": "Ti", "guest": "Ga", "share": 0.4, "nitrogen": 0}, "what": "one periodic stack of amorphous Ti₀.₆Ga₀.₄O₁.₈ and GaN(0001), with two interfaces", "formula": "Ga136Ti24H18N120O81", "method": "Quenched from the melt with the learned potential PET-MAD, and partly relaxed in r²SCAN with the channel's inner planes held. The barriers use this stack's line-up, HSE06 edges for the channel, and dielectric-dependent PBE0 edges for the vibrating glass. The channel is two mirrored halves, whose backs are capped with hydrogen and face each other across a gap.", "check_against_measurements": {"summary": "Barriers for holes were compared with 18 photoemission values from three groups, mostly of simple oxides on GaN. A change of insulator within one group's values was 0.63 eV off, against 1.03 eV for predicting no change, but among the metal oxides alone it was hardly better than predicting no change. Barriers for electrons failed the same check (1.6 eV off, no better than no change), and oxynitrides, the interface's own dipole and the other properties are unchecked.", "properties": {"barrier for holes": {"bar": "missed, with an error in a change of 0.63 eV, where 0.5 was allowed and predicting no change gives 1.03", "least_change_taken_as_resolved": "0.65 eV"}}, "failed": {"barrier for electrons": "an error in a change of 1.63 eV, against a bar of 0.50 and 1.60 for predicting no change"}}, "caveats": ["The hybrid's gaps of these glasses can miss those of real films by about 2 eV either way. Silica's is 9.9 eV against a measured 8.9 (Afanas'ev and Stesmans, 2000), and MgO's barriers on GaN are 2.3 eV for holes and 0.1 for electrons, against a measured 1.2 and 2.8 (Supardan and colleagues, 2019)."], "caution": "Some of these results are doubtful; see the notes after them.", "against_photoemission": "This very pair wasn't compared. In the check's TiO₂ on GaN, the insulator's conduction edge over the channel's valence edge is 0.53 eV above one group's measured value, and the barrier for holes is 0.34 eV above one group's measured value. This design may miss by another amount.", "quench_ps": 14.1, "barriers_ev": {"electrons": 0.914, "holes": 1.089}, "r2scan_gap_at_one_k_point_ev": 2.329, "largest_force_left_ev_angstrom": 0.108, "structure_from_learned_potential": {"lattice_angstrom": [[9.567, 5.524, 0.0], [-9.567, 5.524, 0.0], [0.0, 0.0, 46.046]], "sites_fractional": [["Ga", 0.0003, 0.5052, 0.6092], ["Ga", 0.1658, 0.8356, 0.6091], ["Ga", 0.0006, 0.9995, 0.607], ["Ga", 0.1706, 0.3376, 0.6075], ["Ga", 0.3323, 0.6728, 0.6109], ["Ga", 0.3344, 0.1677, 0.6093], ["Ga", 0.4997, 0.5007, 0.6092], ["Ga", 0.6624, 0.8322, 0.6083], ["Ga", 0.5013, 0.0039, 0.6097], ["Ga", 0.6693, 0.3311, 0.6128], ["Ga", 0.8312, 0.6705, 0.609], ["Ga", 0.8342, 0.169, 0.6074], ["N", 0.1673, 0.6705, 0.5949], ["N", 0.3336, 0.0015, 0.5958], ["N", 0.1688, 0.169, 0.5944], ["N", 0.3351, 0.5068, 0.596], ["N", 0.4973, 0.8366, 0.5951], ["N", 0.5032, 0.3345, 0.5965], ["N", 0.6629, 0.6657, 0.5946], ["N", 0.8316, 0.9989, 0.5951], ["N", 0.6671, 0.1668, 0.5949], ["N", 0.8314, 0.5018, 0.5966], ["N", 0.0006, 0.8336, 0.5944], ["N", 0.0026, 0.3384, 0.5954], ["Ga", 0.1673, 0.6673, 0.553], ["Ga", 0.3335, 0.0001, 0.5532], ["Ga", 0.1675, 0.1669, 0.5525], ["Ga", 0.3343, 0.5019, 0.5532], ["Ga", 0.4992, 0.8337, 0.5531], ["Ga", 0.5013, 0.3336, 0.5538], ["Ga", 0.6662, 0.6663, 0.5528], ["Ga", 0.8327, 0.9994, 0.5527], ["Ga", 0.6661, 0.1668, 0.553], ["Ga", 0.8324, 0.4997, 0.5538], ["Ga", 0.0002, 0.8328, 0.5525], ["Ga", 0.0005, 0.3345, 0.5528], ["N", 0.0, 0.5, 0.539], ["N", 0.1667, 0.8333, 0.539], ["N", 0.0, 0.0, 0.539], ["N", 0.1667, 0.3333, 0.539], ["N", 0.3333, 0.6667, 0.539], ["N", 0.3333, 0.1667, 0.539], ["N", 0.5, 0.5, 0.539], ["N", 0.6667, 0.8333, 0.539], ["N", 0.5, 0.0, 0.539], ["N", 0.6667, 0.3333, 0.539], ["N", 0.8333, 0.6667, 0.539], ["N", 0.8333, 0.1667, 0.539], ["Ga", 0.0, 0.5, 0.4965], ["Ga", 0.1667, 0.8333, 0.4965], ["Ga", 0.0, 0.0, 0.4965], ["Ga", 0.1667, 0.3333, 0.4965], ["Ga", 0.3333, 0.6667, 0.4965], ["Ga", 0.3333, 0.1667, 0.4965], ["Ga", 0.5, 0.5, 0.4965], ["Ga", 0.6667, 0.8333, 0.4965], ["Ga", 0.5, 0.0, 0.4965], ["Ga", 0.6667, 0.3333, 0.4965], ["Ga", 0.8333, 0.6667, 0.4965], ["Ga", 0.8333, 0.1667, 0.4965], ["N", 0.1667, 0.6667, 0.4826], ["N", 0.3333, 1.0, 0.4826], ["N", 0.1667, 0.1667, 0.4826], ["N", 0.3333, 0.5, 0.4826], ["N", 0.5, 0.8333, 0.4826], ["N", 0.5, 0.3333, 0.4826], ["N", 0.6667, 0.6667, 0.4826], ["N", 0.8333, 1.0, 0.4826], ["N", 0.6667, 0.1667, 0.4826], ["N", 0.8333, 0.5, 0.4826], ["N", 0.0, 0.8333, 0.4826], ["N", 1.0, 0.3333, 0.4826], ["Ga", 0.1667, 0.6667, 0.4401], ["Ga", 0.3333, 1.0, 0.4401], ["Ga", 0.1667, 0.1667, 0.4401], ["Ga", 0.3333, 0.5, 0.4401], ["Ga", 0.5, 0.8333, 0.4401], ["Ga", 0.5, 0.3333, 0.4401], ["Ga", 0.6667, 0.6667, 0.4401], ["Ga", 0.8333, 1.0, 0.4401], ["Ga", 0.6667, 0.1667, 0.4401], ["Ga", 0.8333, 0.5, 0.4401], ["Ga", 0.0, 0.8333, 0.4401], ["Ga", 1.0, 0.3333, 0.4401], ["N", 0.0, 0.5, 0.4262], ["N", 0.1667, 0.8333, 0.4262], ["N", 0.0, 0.0, 0.4262], ["N", 0.1667, 0.3333, 0.4262], ["N", 0.3333, 0.6667, 0.4262], ["N", 0.3333, 0.1667, 0.4262], ["N", 0.5, 0.5, 0.4262], ["N", 0.6667, 0.8333, 0.4262], ["N", 0.5, 0.0, 0.4262], ["N", 0.6667, 0.3333, 0.4262], ["N", 0.8333, 0.6667, 0.4262], ["N", 0.8333, 0.1667, 0.4262], ["Ga", 0.0, 0.5, 0.3837], ["Ga", 0.1667, 0.8333, 0.3837], ["Ga", 0.0, 0.0, 0.3837], ["Ga", 0.1667, 0.3333, 0.3837], ["Ga", 0.3333, 0.6667, 0.3837], ["Ga", 0.3333, 0.1667, 0.3837], ["Ga", 0.5, 0.5, 0.3837], ["Ga", 0.6667, 0.8333, 0.3837], ["Ga", 0.5, 0.0, 0.3837], ["Ga", 0.6667, 0.3333, 0.3837], ["Ga", 0.8333, 0.6667, 0.3837], ["Ga", 0.8333, 0.1667, 0.3837], ["N", 0.1667, 0.6667, 0.3698], ["N", 0.3333, 1.0, 0.3698], ["N", 0.1667, 0.1667, 0.3698], ["N", 0.3333, 0.5, 0.3698], ["N", 0.5, 0.8333, 0.3698], ["N", 0.5, 0.3333, 0.3698], ["N", 0.6667, 0.6667, 0.3698], ["N", 0.8333, 1.0, 0.3698], ["N", 0.6667, 0.1667, 0.3698], ["N", 0.8333, 0.5, 0.3698], ["N", 0.0, 0.8333, 0.3698], ["N", 1.0, 0.3333, 0.3698], ["H", 0.3333, 1.0, 0.3477], ["H", 0.1667, 0.1667, 0.3477], ["H", 0.3333, 0.5, 0.3477], ["H", 0.5, 0.8333, 0.3477], ["H", 0.6667, 0.6667, 0.3477], ["H", 0.6667, 0.1667, 0.3477], ["H", 0.8333, 0.5, 0.3477], ["H", 0.0, 0.8333, 0.3477], ["H", 1.0, 0.3333, 0.3477], ["Ga", 0.9984, 0.501, 0.9976], ["Ga", 0.1661, 0.8328, 0.0006], ["Ga", 0.0017, 0.0022, 0.0006], ["Ga", 0.1661, 0.3326, 0.0012], ["Ga", 0.3305, 0.6636, 0.0004], ["Ga", 0.3323, 0.1655, 0.0032], ["Ga", 0.501, 0.5015, 0.0007], ["Ga", 0.6702, 0.8334, 0.9987], ["Ga", 0.499, 0.0026, 0.9987], ["Ga", 0.6681, 0.3319, 0.9997], ["Ga", 0.8356, 0.667, 0.0028], ["Ga", 0.8282, 0.1638, 0.9995], ["N", 0.1651, 0.6654, 0.0137], ["N", 0.3342, 0.9988, 0.0149], ["N", 0.1654, 0.1667, 0.0155], ["N", 0.3342, 0.4986, 0.0149], ["N", 0.5015, 0.8345, 0.0116], ["N", 0.5019, 0.335, 0.0134], ["N", 0.6658, 0.6672, 0.0145], ["N", 0.8332, 0.9996, 0.0138], ["N", 0.6641, 0.1646, 0.0143], ["N", 0.8325, 0.4983, 0.0145], ["N", 0.0017, 0.8364, 0.0144], ["N", 0.9969, 0.3317, 0.0126], ["Ga", 0.1659, 0.6659, 0.056], ["Ga", 0.3339, 0.9993, 0.0567], ["Ga", 0.1661, 0.1667, 0.0571], ["Ga", 0.3336, 0.4997, 0.0567], ["Ga", 0.5006, 0.834, 0.0553], ["Ga", 0.5013, 0.3343, 0.0563], ["Ga", 0.6663, 0.6671, 0.0566], ["Ga", 0.8333, 0.9999, 0.0561], ["Ga", 0.6662, 0.1661, 0.0562], ["Ga", 0.8336, 0.4992, 0.0564], ["Ga", 0.0009, 0.8344, 0.0566], ["Ga", 0.9991, 0.3333, 0.0556], ["N", 0.0, 0.5, 0.0703], ["N", 0.1667, 0.8333, 0.0703], ["N", 0.0, 0.0, 0.0703], ["N", 0.1667, 0.3333, 0.0703], ["N", 0.3333, 0.6667, 0.0703], ["N", 0.3333, 0.1667, 0.0703], ["N", 0.5, 0.5, 0.0703], ["N", 0.6667, 0.8333, 0.0703], ["N", 0.5, 0.0, 0.0703], ["N", 0.6667, 0.3333, 0.0703], ["N", 0.8333, 0.6667, 0.0703], ["N", 0.8333, 0.1667, 0.0703], ["Ga", 0.0, 0.5, 0.1128], ["Ga", 0.1667, 0.8333, 0.1128], ["Ga", 0.0, 0.0, 0.1128], ["Ga", 0.1667, 0.3333, 0.1128], ["Ga", 0.3333, 0.6667, 0.1128], ["Ga", 0.3333, 0.1667, 0.1128], ["Ga", 0.5, 0.5, 0.1128], ["Ga", 0.6667, 0.8333, 0.1128], ["Ga", 0.5, 0.0, 0.1128], ["Ga", 0.6667, 0.3333, 0.1128], ["Ga", 0.8333, 0.6667, 0.1128], ["Ga", 0.8333, 0.1667, 0.1128], ["N", 0.1667, 0.6667, 0.1267], ["N", 0.3333, 1.0, 0.1267], ["N", 0.1667, 0.1667, 0.1267], ["N", 0.3333, 0.5, 0.1267], ["N", 0.5, 0.8333, 0.1267], ["N", 0.5, 0.3333, 0.1267], ["N", 0.6667, 0.6667, 0.1267], ["N", 0.8333, 1.0, 0.1267], ["N", 0.6667, 0.1667, 0.1267], ["N", 0.8333, 0.5, 0.1267], ["N", 0.0, 0.8333, 0.1267], ["N", 1.0, 0.3333, 0.1267], ["Ga", 0.1667, 0.6667, 0.1692], ["Ga", 0.3333, 1.0, 0.1692], ["Ga", 0.1667, 0.1667, 0.1692], ["Ga", 0.3333, 0.5, 0.1692], ["Ga", 0.5, 0.8333, 0.1692], ["Ga", 0.5, 0.3333, 0.1692], ["Ga", 0.6667, 0.6667, 0.1692], ["Ga", 0.8333, 1.0, 0.1692], ["Ga", 0.6667, 0.1667, 0.1692], ["Ga", 0.8333, 0.5, 0.1692], ["Ga", 0.0, 0.8333, 0.1692], ["Ga", 1.0, 0.3333, 0.1692], ["N", 0.0, 0.5, 0.1831], ["N", 0.1667, 0.8333, 0.1831], ["N", 0.0, 0.0, 0.1831], ["N", 0.1667, 0.3333, 0.1831], ["N", 0.3333, 0.6667, 0.1831], ["N", 0.3333, 0.1667, 0.1831], ["N", 0.5, 0.5, 0.1831], ["N", 0.6667, 0.8333, 0.1831], ["N", 0.5, 0.0, 0.1831], ["N", 0.6667, 0.3333, 0.1831], ["N", 0.8333, 0.6667, 0.1831], ["N", 0.8333, 0.1667, 0.1831], ["Ga", 0.0, 0.5, 0.2256], ["Ga", 0.1667, 0.8333, 0.2256], ["Ga", 0.0, 0.0, 0.2256], ["Ga", 0.1667, 0.3333, 0.2256], ["Ga", 0.3333, 0.6667, 0.2256], ["Ga", 0.3333, 0.1667, 0.2256], ["Ga", 0.5, 0.5, 0.2256], ["Ga", 0.6667, 0.8333, 0.2256], ["Ga", 0.5, 0.0, 0.2256], ["Ga", 0.6667, 0.3333, 0.2256], ["Ga", 0.8333, 0.6667, 0.2256], ["Ga", 0.8333, 0.1667, 0.2256], ["N", 0.1667, 0.6667, 0.2395], ["N", 0.3333, 1.0, 0.2395], ["N", 0.1667, 0.1667, 0.2395], ["N", 0.3333, 0.5, 0.2395], ["N", 0.5, 0.8333, 0.2395], ["N", 0.5, 0.3333, 0.2395], ["N", 0.6667, 0.6667, 0.2395], ["N", 0.8333, 1.0, 0.2395], ["N", 0.6667, 0.1667, 0.2395], ["N", 0.8333, 0.5, 0.2395], ["N", 0.0, 0.8333, 0.2395], ["N", 1.0, 0.3333, 0.2395], ["H", 0.3333, 1.0, 0.2617], ["H", 0.1667, 0.1667, 0.2617], ["H", 0.3333, 0.5, 0.2617], ["H", 0.5, 0.8333, 0.2617], ["H", 0.6667, 0.6667, 0.2617], ["H", 0.6667, 0.1667, 0.2617], ["H", 0.8333, 0.5, 0.2617], ["H", 0.0, 0.8333, 0.2617], ["H", 1.0, 0.3333, 0.2617], ["O", 0.1557, 0.8484, 0.65], ["O", 0.1053, 0.5506, 0.7045], ["O", 0.2951, 0.3176, 0.9163], ["O", 0.7714, 0.2607, 0.708], ["O", 0.8346, 0.6691, 0.9633], ["O", 0.9775, 0.9667, 0.8004], ["Ga", 0.6464, 0.6688, 0.6675], ["O", 0.8682, 0.7002, 0.8554], ["O", 0.3205, 0.8547, 0.9115], ["O", 0.251, 0.0751, 0.9135], ["Ga", 0.7067, 0.2773, 0.8795], ["O", 0.2445, 0.7015, 0.8094], ["Ti", 0.7189, 0.592, 0.8811], ["O", 0.5232, 0.1586, 0.8127], ["O", 0.716, 0.7674, 0.7986], ["Ga", 0.3981, 0.8209, 0.828], ["Ga", 0.986, 0.8526, 0.6688], ["O", 0.3203, 0.7062, 0.6508], ["Ga", 0.4562, 0.8865, 0.8867], ["Ti", 0.5865, 0.5062, 0.7775], ["Ti", 0.8625, 0.8886, 0.7681], ["O", 0.4836, 0.1692, 0.6987], ["O", 0.9001, 0.7689, 0.7513], ["O", 0.1488, 0.9697, 0.8443], ["O", 0.1186, 0.3193, 0.8015], ["O", 0.8221, 0.7209, 0.6465], ["O", 0.011, 0.012, 0.6471], ["O", 0.0338, 0.552, 0.6482], ["O", 0.1379, 0.7185, 0.7542], ["Ti", 0.1592, 0.7799, 0.7898], ["O", 0.992, 0.5065, 0.9587], ["O", 0.6809, 0.316, 0.9603], ["O", 0.3449, 0.1732, 0.6499], ["O", 0.7173, 0.7283, 0.9047], ["O", 0.6282, 0.995, 0.9036], ["O", 0.4605, 0.7531, 0.8596], ["Ti", 0.3407, 0.4977, 0.9414], ["Ga", 0.8364, 0.4463, 0.9382], ["Ga", 0.199, 0.6028, 0.7408], ["O", 0.3393, 0.8645, 0.6917], ["O", 0.4878, 0.0268, 0.9579], ["O", 0.7483, 0.4387, 0.8603], ["Ga", 0.7863, 0.044, 0.8795], ["O", 0.7374, 0.158, 0.8554], ["Ti", 0.4908, 0.84, 0.6738], ["O", 0.5403, 0.1252, 0.7523], ["O", 0.8087, 0.9317, 0.8503], ["O", 0.0095, 0.0398, 0.9603], ["Ti", 0.9759, 0.8759, 0.8325], ["Ti", 0.8545, 0.5515, 0.8272], ["O", 0.2632, 0.119, 0.7493], ["Ga", 0.6619, 0.1149, 0.8164], ["Ti", 0.1435, 0.6823, 0.6722], ["Ti", 0.4067, 0.253, 0.8964], ["O", 0.1952, 0.3303, 0.9616], ["O", 0.9886, 0.7103, 0.6931], ["Ga", 0.5401, 0.718, 0.7364], ["O", 0.5071, 0.0138, 0.6508], ["Ga", 0.7028, 0.1692, 0.6695], ["O", 0.7792, 0.1147, 0.9605], ["O", 0.8437, 0.8582, 0.695], ["Ga", 0.8391, 0.0031, 0.9419], ["Ti", 0.8195, 0.9897, 0.7117], ["O", 0.0309, 0.4248, 0.7536], ["Ga", 0.3431, 0.3319, 0.666], ["Ti", 0.1867, 0.1654, 0.9409], ["Ti", 0.2867, 0.3518, 0.8139], ["Ti", 0.3432, 0.0738, 0.8337], ["Ti", 0.3435, 0.0286, 0.6781], ["O", 0.972, 0.0398, 0.7433], ["O", 0.5799, 0.9175, 0.8142], ["O", 0.6091, 0.7963, 0.6469], ["O", 0.856, 0.1754, 0.6475], ["O", 0.5162, 0.5287, 0.9584], ["O", 0.9956, 0.7347, 0.8104], ["O", 0.4317, 0.4909, 0.795], ["O", 0.4905, 0.4948, 0.6502], ["O", 0.3761, 0.5879, 0.9068], ["O", 0.7218, 0.5085, 0.8016], ["Ga", 0.0121, 0.1718, 0.6606], ["O", 0.3104, 0.15, 0.9637], ["O", 0.9514, 0.465, 0.8159], ["O", 0.1797, 0.3209, 0.6479], ["O", 0.8114, 0.1947, 0.792], ["O", 0.9914, 0.1522, 0.6992], ["O", 0.2904, 0.9656, 0.7941], ["O", 0.7069, 0.8899, 0.7445], ["O", 0.5203, 0.4541, 0.8882], ["O", 0.5414, 0.2023, 0.9037], ["O", 0.3975, 0.9542, 0.8531], ["O", 0.6962, 0.3113, 0.6507], ["Ti", 0.6552, 0.8037, 0.8307], ["O", 0.3704, 0.6542, 0.7517], ["Ti", 0.8324, 0.647, 0.7184], ["Ti", 0.3113, 0.9677, 0.9376], ["O", 0.5295, 0.3387, 0.7572], ["O", 0.1809, 0.8541, 0.9613], ["O", 0.684, 0.577, 0.6957], ["O", 0.5179, 0.7187, 0.6965], ["O", 0.1719, 0.0072, 0.6947], ["Ti", 0.4349, 0.5576, 0.8722], ["Ga", 0.6552, 0.1527, 0.937], ["Ga", 0.929, 0.4217, 0.7203], ["O", 0.3238, 0.2101, 0.8054], ["O", 0.2781, 0.2906, 0.7031], ["O", 0.6052, 0.637, 0.8508], ["O", 0.6245, 0.6163, 0.7474], ["O", 0.7099, 0.8284, 0.9585], ["O", 0.7613, 0.5359, 0.9165], ["Ti", 0.6986, 0.6559, 0.9412], ["O", 0.9134, 0.068, 0.9066], ["O", 0.3746, 0.2091, 0.8596], ["Ti", 0.4008, 0.147, 0.7736], ["O", 0.3, 0.4277, 0.8502], ["Ti", 0.6125, 0.2661, 0.7281], ["Ti", 0.9765, 0.3494, 0.7914], ["Ti", 0.1529, 0.1271, 0.7199], ["O", 0.8055, 0.2955, 0.913], ["O", 0.672, 0.9999, 0.6899], ["O", 0.3224, 0.6215, 0.962], ["O", 0.8013, 0.4755, 0.7331]]}, "structure_after_r2scan": {"lattice_angstrom": [[9.567, 5.524, 0.0], [-9.567, 5.524, 0.0], [0.0, 0.0, 46.046]], "sites_fractional": [["Ga", 0.0005, 0.5027, 0.6093], ["Ga", 0.1651, 0.8329, 0.609], ["Ga", 0.0001, 0.9976, 0.6066], ["Ga", 0.1704, 0.3353, 0.6077], ["Ga", 0.3314, 0.6702, 0.6109], ["Ga", 0.3338, 0.1652, 0.6092], ["Ga", 0.4998, 0.4983, 0.6095], ["Ga", 0.6612, 0.8292, 0.6089], ["Ga", 0.4994, 0.0012, 0.6097], ["Ga", 0.6691, 0.3284, 0.6129], ["Ga", 0.8316, 0.6682, 0.6087], ["Ga", 0.8338, 0.1666, 0.6073], ["N", 0.167, 0.6683, 0.5949], ["N", 0.3325, 0.9992, 0.5957], ["N", 0.1687, 0.1673, 0.5943], ["N", 0.3353, 0.5047, 0.5963], ["N", 0.497, 0.8343, 0.5955], ["N", 0.5031, 0.3325, 0.5965], ["N", 0.663, 0.664, 0.5948], ["N", 0.8302, 0.9962, 0.5951], ["N", 0.6663, 0.1643, 0.5951], ["N", 0.8314, 0.4992, 0.5967], ["N", 0.0002, 0.8316, 0.5943], ["N", 0.0026, 0.3362, 0.5955], ["Ga", 0.1671, 0.6671, 0.553], ["Ga", 0.3334, 0.9999, 0.5531], ["Ga", 0.1677, 0.1669, 0.5524], ["Ga", 0.3343, 0.5017, 0.5533], ["Ga", 0.4992, 0.8336, 0.5533], ["Ga", 0.5013, 0.3334, 0.5538], ["Ga", 0.666, 0.6662, 0.5528], ["Ga", 0.8322, 0.999, 0.5527], ["Ga", 0.6659, 0.1666, 0.5531], ["Ga", 0.8324, 0.4993, 0.5538], ["Ga", 0.0002, 0.8326, 0.5524], ["Ga", 0.0006, 0.3343, 0.5528], ["N", 0.0, 0.5, 0.539], ["N", 0.1667, 0.8333, 0.539], ["N", 0.0, 0.0, 0.539], ["N", 0.1667, 0.3333, 0.539], ["N", 0.3333, 0.6667, 0.539], ["N", 0.3333, 0.1667, 0.539], ["N", 0.5, 0.5, 0.539], ["N", 0.6667, 0.8333, 0.539], ["N", 0.5, 0.0, 0.539], ["N", 0.6667, 0.3333, 0.539], ["N", 0.8333, 0.6667, 0.539], ["N", 0.8333, 0.1667, 0.539], ["Ga", 0.0, 0.5, 0.4965], ["Ga", 0.1667, 0.8333, 0.4965], ["Ga", 0.0, 0.0, 0.4965], ["Ga", 0.1667, 0.3333, 0.4965], ["Ga", 0.3333, 0.6667, 0.4965], ["Ga", 0.3333, 0.1667, 0.4965], ["Ga", 0.5, 0.5, 0.4965], ["Ga", 0.6667, 0.8333, 0.4965], ["Ga", 0.5, 0.0, 0.4965], ["Ga", 0.6667, 0.3333, 0.4965], ["Ga", 0.8333, 0.6667, 0.4965], ["Ga", 0.8333, 0.1667, 0.4965], ["N", 0.1667, 0.6667, 0.4826], ["N", 0.3333, 1.0, 0.4826], ["N", 0.1667, 0.1667, 0.4826], ["N", 0.3333, 0.5, 0.4826], ["N", 0.5, 0.8333, 0.4826], ["N", 0.5, 0.3333, 0.4826], ["N", 0.6667, 0.6667, 0.4826], ["N", 0.8333, 1.0, 0.4826], ["N", 0.6667, 0.1667, 0.4826], ["N", 0.8333, 0.5, 0.4826], ["N", 0.0, 0.8333, 0.4826], ["N", 1.0, 0.3333, 0.4826], ["Ga", 0.1667, 0.6667, 0.4401], ["Ga", 0.3333, 1.0, 0.4401], ["Ga", 0.1667, 0.1667, 0.4401], ["Ga", 0.3333, 0.5, 0.4401], ["Ga", 0.5, 0.8333, 0.4401], ["Ga", 0.5, 0.3333, 0.4401], ["Ga", 0.6667, 0.6667, 0.4401], ["Ga", 0.8333, 1.0, 0.4401], ["Ga", 0.6667, 0.1667, 0.4401], ["Ga", 0.8333, 0.5, 0.4401], ["Ga", 0.0, 0.8333, 0.4401], ["Ga", 1.0, 0.3333, 0.4401], ["N", 0.0, 0.5, 0.4262], ["N", 0.1667, 0.8333, 0.4262], ["N", 0.0, 0.0, 0.4262], ["N", 0.1667, 0.3333, 0.4262], ["N", 0.3333, 0.6667, 0.4262], ["N", 0.3333, 0.1667, 0.4262], ["N", 0.5, 0.5, 0.4262], ["N", 0.6667, 0.8333, 0.4262], ["N", 0.5, 0.0, 0.4262], ["N", 0.6667, 0.3333, 0.4262], ["N", 0.8333, 0.6667, 0.4262], ["N", 0.8333, 0.1667, 0.4262], ["Ga", 0.0, 0.5, 0.3837], ["Ga", 0.1667, 0.8333, 0.3837], ["Ga", 0.0, 0.0, 0.3837], ["Ga", 0.1667, 0.3333, 0.3837], ["Ga", 0.3333, 0.6667, 0.3837], ["Ga", 0.3333, 0.1667, 0.3837], ["Ga", 0.5, 0.5, 0.3837], ["Ga", 0.6667, 0.8333, 0.3837], ["Ga", 0.5, 0.0, 0.3837], ["Ga", 0.6667, 0.3333, 0.3837], ["Ga", 0.8333, 0.6667, 0.3837], ["Ga", 0.8333, 0.1667, 0.3837], ["N", 0.1667, 0.6667, 0.3698], ["N", 0.3333, 1.0, 0.3698], ["N", 0.1667, 0.1667, 0.3698], ["N", 0.3333, 0.5, 0.3698], ["N", 0.5, 0.8333, 0.3698], ["N", 0.5, 0.3333, 0.3698], ["N", 0.6667, 0.6667, 0.3698], ["N", 0.8333, 1.0, 0.3698], ["N", 0.6667, 0.1667, 0.3698], ["N", 0.8333, 0.5, 0.3698], ["N", 0.0, 0.8333, 0.3698], ["N", 1.0, 0.3333, 0.3698], ["H", 0.3333, 1.0, 0.3477], ["H", 0.1667, 0.1667, 0.3477], ["H", 0.3333, 0.5, 0.3477], ["H", 0.5, 0.8333, 0.3477], ["H", 0.6667, 0.6667, 0.3477], ["H", 0.6667, 0.1667, 0.3477], ["H", 0.8333, 0.5, 0.3477], ["H", 0.0, 0.8333, 0.3477], ["H", 1.0, 0.3333, 0.3477], ["Ga", 0.9979, 0.5017, 0.997], ["Ga", 0.1668, 0.8346, 0.0002], ["Ga", 0.0032, 0.0039, 0.0005], ["Ga", 0.1674, 0.3343, 0.0015], ["Ga", 0.3308, 0.6652, 0.0006], ["Ga", 0.3333, 0.1672, 0.0026], ["Ga", 0.5017, 0.5031, 0.0006], ["Ga", 0.6718, 0.8344, 0.9987], ["Ga", 0.4993, 0.0041, 0.9984], ["Ga", 0.6684, 0.3328, 1.0], ["Ga", 0.835, 0.6667, 0.0023], ["Ga", 0.8297, 0.1648, 0.0002], ["N", 0.1647, 0.6667, 0.0134], ["N", 0.3348, 0.0004, 0.0146], ["N", 0.167, 0.1679, 0.0154], ["N", 0.3354, 0.5006, 0.015], ["N", 0.5028, 0.8361, 0.0114], ["N", 0.5022, 0.3363, 0.0134], ["N", 0.6667, 0.6684, 0.0144], ["N", 0.8347, 0.0004, 0.0139], ["N", 0.6647, 0.1652, 0.0143], ["N", 0.8332, 0.4989, 0.0146], ["N", 0.0013, 0.8366, 0.0139], ["N", 0.9983, 0.3336, 0.0126], ["Ga", 0.1656, 0.6661, 0.0559], ["Ga", 0.3339, 0.9996, 0.0566], ["Ga", 0.1663, 0.1667, 0.0571], ["Ga", 0.3338, 0.5, 0.0568], ["Ga", 0.5009, 0.8344, 0.0553], ["Ga", 0.501, 0.3344, 0.0562], ["Ga", 0.6664, 0.6672, 0.0565], ["Ga", 0.8334, 1.0, 0.0562], ["Ga", 0.6661, 0.1662, 0.0563], ["Ga", 0.8337, 0.4993, 0.0563], ["Ga", 0.0006, 0.8343, 0.0564], ["Ga", 0.9994, 0.3338, 0.0556], ["N", 0.0, 0.5, 0.0703], ["N", 0.1667, 0.8333, 0.0703], ["N", 0.0, 0.0, 0.0703], ["N", 0.1667, 0.3333, 0.0703], ["N", 0.3333, 0.6667, 0.0703], ["N", 0.3333, 0.1667, 0.0703], ["N", 0.5, 0.5, 0.0703], ["N", 0.6667, 0.8333, 0.0703], ["N", 0.5, 0.0, 0.0703], ["N", 0.6667, 0.3333, 0.0703], ["N", 0.8333, 0.6667, 0.0703], ["N", 0.8333, 0.1667, 0.0703], ["Ga", 0.0, 0.5, 0.1128], ["Ga", 0.1667, 0.8333, 0.1128], ["Ga", 0.0, 0.0, 0.1128], ["Ga", 0.1667, 0.3333, 0.1128], ["Ga", 0.3333, 0.6667, 0.1128], ["Ga", 0.3333, 0.1667, 0.1128], ["Ga", 0.5, 0.5, 0.1128], ["Ga", 0.6667, 0.8333, 0.1128], ["Ga", 0.5, 0.0, 0.1128], ["Ga", 0.6667, 0.3333, 0.1128], ["Ga", 0.8333, 0.6667, 0.1128], ["Ga", 0.8333, 0.1667, 0.1128], ["N", 0.1667, 0.6667, 0.1267], ["N", 0.3333, 1.0, 0.1267], ["N", 0.1667, 0.1667, 0.1267], ["N", 0.3333, 0.5, 0.1267], ["N", 0.5, 0.8333, 0.1267], ["N", 0.5, 0.3333, 0.1267], ["N", 0.6667, 0.6667, 0.1267], ["N", 0.8333, 1.0, 0.1267], ["N", 0.6667, 0.1667, 0.1267], ["N", 0.8333, 0.5, 0.1267], ["N", 0.0, 0.8333, 0.1267], ["N", 1.0, 0.3333, 0.1267], ["Ga", 0.1667, 0.6667, 0.1692], ["Ga", 0.3333, 1.0, 0.1692], ["Ga", 0.1667, 0.1667, 0.1692], ["Ga", 0.3333, 0.5, 0.1692], ["Ga", 0.5, 0.8333, 0.1692], ["Ga", 0.5, 0.3333, 0.1692], ["Ga", 0.6667, 0.6667, 0.1692], ["Ga", 0.8333, 1.0, 0.1692], ["Ga", 0.6667, 0.1667, 0.1692], ["Ga", 0.8333, 0.5, 0.1692], ["Ga", 0.0, 0.8333, 0.1692], ["Ga", 1.0, 0.3333, 0.1692], ["N", 0.0, 0.5, 0.1831], ["N", 0.1667, 0.8333, 0.1831], ["N", 0.0, 0.0, 0.1831], ["N", 0.1667, 0.3333, 0.1831], ["N", 0.3333, 0.6667, 0.1831], ["N", 0.3333, 0.1667, 0.1831], ["N", 0.5, 0.5, 0.1831], ["N", 0.6667, 0.8333, 0.1831], ["N", 0.5, 0.0, 0.1831], ["N", 0.6667, 0.3333, 0.1831], ["N", 0.8333, 0.6667, 0.1831], ["N", 0.8333, 0.1667, 0.1831], ["Ga", 0.0, 0.5, 0.2256], ["Ga", 0.1667, 0.8333, 0.2256], ["Ga", 0.0, 0.0, 0.2256], ["Ga", 0.1667, 0.3333, 0.2256], ["Ga", 0.3333, 0.6667, 0.2256], ["Ga", 0.3333, 0.1667, 0.2256], ["Ga", 0.5, 0.5, 0.2256], ["Ga", 0.6667, 0.8333, 0.2256], ["Ga", 0.5, 0.0, 0.2256], ["Ga", 0.6667, 0.3333, 0.2256], ["Ga", 0.8333, 0.6667, 0.2256], ["Ga", 0.8333, 0.1667, 0.2256], ["N", 0.1667, 0.6667, 0.2395], ["N", 0.3333, 1.0, 0.2395], ["N", 0.1667, 0.1667, 0.2395], ["N", 0.3333, 0.5, 0.2395], ["N", 0.5, 0.8333, 0.2395], ["N", 0.5, 0.3333, 0.2395], ["N", 0.6667, 0.6667, 0.2395], ["N", 0.8333, 1.0, 0.2395], ["N", 0.6667, 0.1667, 0.2395], ["N", 0.8333, 0.5, 0.2395], ["N", 0.0, 0.8333, 0.2395], ["N", 1.0, 0.3333, 0.2395], ["H", 0.3333, 1.0, 0.2617], ["H", 0.1667, 0.1667, 0.2617], ["H", 0.3333, 0.5, 0.2617], ["H", 0.5, 0.8333, 0.2617], ["H", 0.6667, 0.6667, 0.2617], ["H", 0.6667, 0.1667, 0.2617], ["H", 0.8333, 0.5, 0.2617], ["H", 0.0, 0.8333, 0.2617], ["H", 1.0, 0.3333, 0.2617], ["O", 0.1543, 0.8402, 0.6498], ["O", 0.1055, 0.5441, 0.7054], ["O", 0.2909, 0.3274, 0.9157], ["O", 0.7743, 0.2488, 0.7082], ["O", 0.8257, 0.6535, 0.9628], ["O", 0.9944, 0.9732, 0.7974], ["Ga", 0.6545, 0.6645, 0.6671], ["O", 0.8626, 0.7042, 0.8534], ["O", 0.3201, 0.8692, 0.9113], ["O", 0.2467, 0.085, 0.9123], ["Ga", 0.6975, 0.2838, 0.8786], ["O", 0.2416, 0.6965, 0.8125], ["Ti", 0.714, 0.5978, 0.8793], ["O", 0.5254, 0.1694, 0.813], ["O", 0.7392, 0.7925, 0.8012], ["Ga", 0.3973, 0.8308, 0.8286], ["Ga", 0.9904, 0.8512, 0.6689], ["O", 0.3173, 0.6991, 0.6508], ["Ga", 0.4579, 0.9062, 0.8868], ["Ti", 0.5637, 0.4742, 0.7783], ["Ti", 0.8641, 0.8839, 0.7674], ["O", 0.4834, 0.1571, 0.6988], ["O", 0.8911, 0.7561, 0.7502], ["O", 0.1471, 0.963, 0.8425], ["O", 0.1157, 0.3081, 0.8068], ["O", 0.8254, 0.7122, 0.6469], ["O", 0.0101, 0.0077, 0.6464], ["O", 0.0331, 0.5436, 0.6485], ["O", 0.1346, 0.7091, 0.7559], ["Ti", 0.1579, 0.7714, 0.7915], ["O", 0.9852, 0.5026, 0.9581], ["O", 0.6768, 0.3148, 0.9605], ["O", 0.3443, 0.1678, 0.6498], ["O", 0.7165, 0.7328, 0.9042], ["O", 0.6294, 0.0106, 0.9045], ["O", 0.4649, 0.7716, 0.861], ["Ti", 0.3399, 0.5043, 0.9417], ["Ga", 0.8274, 0.4525, 0.9386], ["Ga", 0.1971, 0.595, 0.7421], ["O", 0.3336, 0.8561, 0.6917], ["O", 0.4883, 0.032, 0.9577], ["O", 0.7491, 0.4481, 0.8597], ["Ga", 0.7889, 0.0589, 0.8803], ["O", 0.7377, 0.1676, 0.8554], ["Ti", 0.4882, 0.8321, 0.6745], ["O", 0.542, 0.1089, 0.7524], ["O", 0.813, 0.9504, 0.8509], ["O", 0.0137, 0.0423, 0.9602], ["Ti", 0.9737, 0.8779, 0.83], ["Ti", 0.8511, 0.5531, 0.8261], ["O", 0.2579, 0.0911, 0.7468], ["Ga", 0.6611, 0.1215, 0.8169], ["Ti", 0.1441, 0.6743, 0.6723], ["Ti", 0.3879, 0.2639, 0.8912], ["O", 0.1974, 0.3339, 0.962], ["O", 0.9889, 0.7046, 0.693], ["Ga", 0.5364, 0.7133, 0.7385], ["O", 0.4977, 0.0062, 0.6507], ["Ga", 0.7041, 0.1653, 0.6696], ["O", 0.7841, 0.1156, 0.961], ["O", 0.843, 0.8617, 0.6926], ["Ga", 0.8437, 0.0037, 0.9422], ["Ti", 0.819, 0.9867, 0.7111], ["O", 0.034, 0.415, 0.7549], ["Ga", 0.3439, 0.3261, 0.6662], ["Ti", 0.1888, 0.1731, 0.9406], ["Ti", 0.2807, 0.3329, 0.8203], ["Ti", 0.3392, 0.0825, 0.8323], ["Ti", 0.3443, 0.0201, 0.677], ["O", 0.9713, 0.0319, 0.742], ["O", 0.5782, 0.9243, 0.8139], ["O", 0.6073, 0.7868, 0.6476], ["O", 0.8557, 0.1711, 0.6474], ["O", 0.514, 0.5324, 0.9586], ["O", 0.9895, 0.7328, 0.8089], ["O", 0.4209, 0.4668, 0.7997], ["O", 0.4947, 0.4898, 0.6507], ["O", 0.3879, 0.6025, 0.9083], ["O", 0.7142, 0.5046, 0.8008], ["Ga", 0.0118, 0.1664, 0.6605], ["O", 0.3149, 0.1563, 0.9627], ["O", 0.9516, 0.4686, 0.815], ["O", 0.1809, 0.3158, 0.6481], ["O", 0.8145, 0.1957, 0.7932], ["O", 0.9915, 0.1504, 0.6991], ["O", 0.2998, 0.9565, 0.7951], ["O", 0.7083, 0.8825, 0.7442], ["O", 0.5133, 0.4597, 0.8848], ["O", 0.5178, 0.2098, 0.8938], ["O", 0.3994, 0.9675, 0.8528], ["O", 0.6925, 0.3045, 0.6509], ["Ti", 0.6616, 0.8214, 0.8314], ["O", 0.3679, 0.6524, 0.7542], ["Ti", 0.8377, 0.635, 0.7187], ["Ti", 0.3108, 0.9806, 0.9377], ["O", 0.5212, 0.3192, 0.7548], ["O", 0.1802, 0.8627, 0.961], ["O", 0.6824, 0.5851, 0.699], ["O", 0.5059, 0.7162, 0.699], ["O", 0.1642, 0.998, 0.6928], ["Ti", 0.434, 0.5774, 0.8719], ["Ga", 0.6629, 0.1527, 0.9387], ["Ga", 0.9315, 0.4082, 0.7214], ["O", 0.3158, 0.1938, 0.8013], ["O", 0.2794, 0.2812, 0.7032], ["O", 0.605, 0.6515, 0.8505], ["O", 0.6036, 0.6032, 0.7529], ["O", 0.7157, 0.8295, 0.9586], ["O", 0.7471, 0.5338, 0.9156], ["Ti", 0.6948, 0.6541, 0.9403], ["O", 0.9144, 0.0775, 0.9073], ["O", 0.3288, 0.226, 0.8533], ["Ti", 0.394, 0.128, 0.7719], ["O", 0.2938, 0.4486, 0.8518], ["Ti", 0.6121, 0.2494, 0.7282], ["Ti", 0.9816, 0.3466, 0.7936], ["Ti", 0.151, 0.1166, 0.719], ["O", 0.789, 0.298, 0.9129], ["O", 0.6666, 0.9933, 0.6891], ["O", 0.318, 0.6258, 0.9621], ["O", 0.8014, 0.4618, 0.7327]]}, "definitions": "The barrier for holes is the channel's valence edge less the insulator's, and that for electrons is the insulator's conduction edge less the channel's. By our own rule, the glass's valence edge passes over one filled level for every 20 anions, which in oxides usually puts it 0.2 to 0.7 eV under the highest, and with nitrogen can put it further. Its conduction edge passes over up to as many empty levels that are spread over fewer than ten atoms.", "notes_on_the_results": {"known_limit": "Against 12 measured cases on GaN and SiC, ten of this method's conduction edges were within about 0.8 eV, as often high as low. MgO's was about 3 eV too low, and that of an oxide of Al and Ti 1.5 eV too high. So a change in the barrier for electrons between insulators was no better than predicting none. "}, "run_times": ["r²SCAN and HSE06 on the channel's crystal (4 atoms): 11 s on 16 vCPUs (Intel Xeon).", "melt, quench and vibrations of the glass with PET-MAD, 6 runs (112 atoms): 2,426 to 2,593 s each on 4 vCPUs (AMD EPYC).", "r²SCAN relaxation of the glass in the DFT code, 6 runs (112 atoms): 169 to 519 s each on 16 vCPUs (AMD EPYC).", "levels of the glass in the DFT code, once with HSE06 and twice with dielectric-dependent PBE0, 6 runs (112 atoms): 354 to 638 s each on 16 vCPUs (AMD EPYC).", "melt and quench of the insulator on the channel with PET-MAD, 10 runs (289 atoms): 743 to 1,578 s each on 16 vCPUs (AMD EPYC, Intel Xeon).", "r²SCAN relaxation of the stack in the DFT code, 10 runs (379 atoms): 341 to 715 s each on 16 vCPUs (AMD EPYC)."]}